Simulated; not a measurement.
{"formula": "BiCu3O4", "space_group": "Pm-3n", "property": "band gap", "method": {"name": "HSE06, without phonons or spin–orbit coupling", "program": "dft", "known_error": "In our tests HSE06 left no gap in two magnets that are measured to have one of about 1 eV or more."}, "notes": ["The calculation keeps the crystal's symmetry, so it could miss a gap that needs orbitals or charges to order, or atoms to pair.", "The remaining notes are on the crystal's structure and ground state.", "r²SCAN binds monovalent Cu in oxides too weakly against divalent Cu and the metal, by about 0.1 eV for each Cu atom in our test against measurement. So it makes Cu₂O unstable against CuO and Cu, though the real one is stable.", "Without a U, r²SCAN can turn an insulating oxide or halide with moments into a metal.", "r²SCAN can give a metal moments that are too large, or that the real one lacks, and can choose the wrong order."], "caution": "The crystal's structure or ground state is in some doubt; see the notes after the results.", "structure": {"cell": {"a": 5.698}, "sites": [["Bi", "2a", 0, 0, 0], ["Cu", "6c", 0.25, 0, 0.5], ["O", "8e", 0.25, 0.25, 0.25]], "relaxed_in": "r²SCAN", "starting_structure": "a calculated one from the Alexandria database"}, "values": {"band_gap_eV": 0.0, "sizes_of_the_largest_moments_within_atomic_spheres_μB": {"Cu": 0.52, "O": 0.17}}, "ground_state": {"method": "r²SCAN", "program": "dft", "energy_above_hull_meV_per_atom": 125, "band_gap_eV": 0.0, "band_gap_with_spin_orbit_eV": 0.0, "magnetic_order": "antiferromagnetic"}, "notes_on_the_results": {"notes": ["The remaining notes are on the crystal's structure and ground state.", "In its magnetic order, a distortion shifts atoms by up to 0.01 Å, which is averaged out in the structure that is given."]}, "run_times": {"this_property": ["HSE06 single point with band energies, 2 runs (32 atoms, 54 k-points, bands at 6 k-points, spin-polarised): 1.7 to 2.5 min each on 32 vCPUs (AMD EPYC).", "PBEsol+U single point, 2 runs (32 atoms, 8 k-points, spin-polarised): 11 to 14 s each on 4 vCPUs (AMD EPYC).", "PBEsol+U search for the lowest filling of the orbitals (32 atoms, 8 k-points, spin-polarised, light settings): 2.5 min on 4 vCPUs (AMD EPYC).", "Together these used 2.4 vCPU-hours."]}}